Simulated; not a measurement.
{"formula": "CaAg2Sn3", "space_group": "Immm", "property": "Mössbauer parameters", "of": {"nucleus": "119Sn"}, "method": {"name": "r²SCAN", "program": "dft", "known_error": "In our tests its isomer shifts missed 27 measured ones by 0.12 mm/s on average, and its splittings were typically a quarter off, and too large for tin(II)."}, "notes": ["The parameters are for atoms at rest. Velocities are for the γ ray of 23.87 keV. The splitting has the sign of eQVzz, for the excited level's tabulated quadrupole moment Q of −132 mb (Stone, IAEA, INDC(NDS)-0833, 2021). A site's number counts its element's sites in the structure's order.", "The isomer shift is against CaSnO₃ or SnO₂, from the density at the nucleus by a straight line that is fitted to the measured shifts of 27 sites. How well it ranks similar crystals hasn't been tested.", "Spin–orbit coupling is left out, which can move the gradients at and beside Sn. In our tests it moved some heavy elements' by next to nothing, and Bi's in Bi₂Se₃ by over half.", "Where the asymmetry is near 1, the signs and Vzz's axis say little.", "The remaining notes are on the crystal's structure and ground state.", "r²SCAN puts grey tin, the reference for Sn, about 0.1 eV per atom too far below white tin, the metal (against the real difference in Mehl et al., arXiv:2010.07168). So a metal's formation energy can be about 0.1 eV too high for each Sn atom, as our fit to measured intermetallics also finds, with a wide scatter. That changes its energy above the hull only where elemental Sn is a competing phase."], "values": {"sites": {"Sn1": {"isomer_shift_mm_per_s": 2.35, "quadrupole_splitting_mm_per_s": 0.93, "Vzz_1e21_V_per_m2": 9.71, "asymmetry": 0.99}, "Sn2": {"isomer_shift_mm_per_s": 2.43, "quadrupole_splitting_mm_per_s": 1.37, "Vzz_1e21_V_per_m2": -15.0, "asymmetry": 0.8, "Vzz_axis": "at 24° to its shortest bond (to Ag)"}}, "mean_isomer_shift_mm_per_s": 2.4}, "structure": {"cell": {"a": 4.568, "b": 8.916, "c": 14.403}, "sites": [["Ca", "4i", 0, 0, 0.3696], ["Ag", "4g", 0, 0.3464, 0], ["Ag", "4j", 0.5, 0, 0.1921], ["Sn", "4h", 0, 0.3387, 0.5], ["Sn", "8l", 0, 0.215, 0.1789]], "relaxed_in": "r²SCAN", "starting_structure": "a calculated one from the Alexandria database"}, "ground_state": {"method": "r²SCAN", "program": "dft", "energy_above_hull_meV_per_atom": 111, "magnetic_order": "none"}, "notes_on_the_results": {"notes": ["At Sn1 the asymmetry is so near 1 that the quadrupole splitting and Vzz have no sign.", "By Löwdin's projections, Sn1's valence shell holds 1.59 s and 2.75 p electrons, of which the p orbital along the axis of Vzz holds 0.87 electrons, and the two across it 0.94 each on average; Sn2's valence shell holds 1.60 s and 2.81 p electrons, of which the p orbital along the axis of Vzz holds 1.10 electrons, and the two across it 0.86 each on average. These counts move charge from anions to cations, so they compare only between sites with like neighbours, and to about 0.03 electron. In our tests such counts followed large changes of a gradient, but not always those of about 10%. In a few test crystals an s electron was worth about +3.6 mm/s of shift, and a p electron −0.4."]}, "run_times": {"this_property": ["r²SCAN single point with electric field gradients, 2 runs (12 atoms): 12 s (324 k-points) and 18 s (675 k-points) on 16 vCPUs (Intel Xeon).", "r²SCAN single point (12 atoms, 324 k-points): 16 s on 16 vCPUs (Intel Xeon).", "Together these used 12 vCPU-minutes."]}}